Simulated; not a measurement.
{"formula": "KBa2AcF8", "space_group": "I-4m2", "property": "effective masses", "method": {"name": "r²SCAN without spin–orbit coupling or phonons, as the bare bands' conductivity masses, averaged over each edge's carriers at 300 K", "program": "The DFT code and BoltzTraP2 26.3.1"}, "notes": ["A carrier's mass is the harmonic mean over directions.", "The distance to the next band is the least at one k-point, among the states within 0.1 eV of the edge.", "Spin–orbit coupling on its heavy atoms can change the masses markedly.", "Values are capped at 50 mₑ. A heavier mass is only rough, and the interpolation's noise can make it far too light.", "Coordinates of k are in the reciprocal axes of the conventional cell.", "The remaining notes are on the crystal's structure and ground state.", "The gap of a halide in r²SCAN is typically 25 to 35% too narrow, by our tests."], "caution": "Some of these results are doubtful; see the notes after them.", "structure": {"cell": {"a": 6.111, "c": 12.278}, "sites": [["K", "2a", 0, 0, 0], ["Ba", "2b", 0, 0, 0.5], ["Ba", "2c", 0, 0.5, 0.25], ["Ac", "2d", 0, 0.5, 0.75], ["F", "16j", 0.2348, 0.2555, 0.6324]], "relaxed_in": "r²SCAN", "starting_structure": "a calculated one from the Alexandria database"}, "values": {"electron_mass_mₑ": 0.53, "electron_masses_by_direction_mₑ": {"in the ab plane": 0.53, "along c": 0.51}, "electron_density_of_states_mass_mₑ": 0.52, "effective_density_of_conduction_states_at_300_K_per_cm3": 9.4e+18, "conduction_bottom_at": "Γ", "distance_to_the_next_conduction_band_eV": 0.62, "hole_mass_mₑ": 16, "hole_masses_by_direction_mₑ": {"in the ab plane": 12, "along c": "over 50"}, "hole_density_of_states_mass_mₑ": 23, "effective_density_of_valence_states_at_300_K_per_cm3": 2.8e+21, "valence_top_at": "zone-boundary point k = (0, 0, 1)", "distance_to_the_next_valence_band_eV": 0.0}, "ground_state": {"method": "r²SCAN", "program": "dft", "energy_above_hull_meV_per_atom": 9, "magnetic_order": "none"}, "notes_on_the_results": {"notes": ["Holes, whose edge lies at the zone-boundary point k = (0, 0, 1): 12.0 mₑ in the ab plane and 58 along c, with a harmonic mean of 16.3. Their density-of-states mass, with all bands and valleys, is 23.1 mₑ. At the edge's own wavevector, the next band lies 0.07 eV lower. Among the states within 0.1 eV of the edge, that vertical distance falls to zero.", "HSE06 puts the valence top at zone-boundary point k = (0.5, 0.5, 0), so the holes' masses may differ from these."], "on_the_method": {"known_error": "We have no test on bands as narrow as its holes', whose masses depend strongly on the functional, and whose real carriers often hop as small polarons, while in our tests the electrons' masses of 12 semiconductors were 8% off HSE06's."}}, "run_times": {"this_property": ["r²SCAN single point with band energies, 2 runs (12 atoms, 36 k-points): 25 s (bands at 30 k-points) and 53 s (bands at 83 k-points) on 4 vCPUs (Intel Xeon).", "r²SCAN single point with band energies, 3 runs (12 atoms, 36 k-points): from 29 s (bands at 320 k-points) to 37 s (bands at 179 k-points) on 16 vCPUs (Intel Xeon), summing to 99 s.", "BoltzTraP2, band interpolation and Boltzmann transport (12 atoms, 14 bands, 252 irreducible k-points): 7 s on 4 vCPUs (Intel Xeon).", "Together these used 32 vCPU-minutes."]}}